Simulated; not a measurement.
{"formula": "Cu2InGaS4", "space_group": "I-4", "property": "point defect", "of": {"defect": "N on S's site"}, "method": {"name": "HSE06 supercell at one k-point, with the atoms held where r²SCAN left them after a search in PBEsol, and corrected for its size", "program": "VASP 6.6.1, with our DFT code for the band gap and the permittivities, and pydefect 0.10.1 for the correction", "known_error": "Only two deep acceptors' levels were checked, which were 0.06 and 0.13 eV deeper than measured."}, "notes": ["Charges from +1 to −1 were calculated, in a supercell of 48 atoms whose images lie 10.1 Å apart. There, at one mean-value k-point, away from Γ, VASP relaxed seven defect structures with PBEsol, and then, with r²SCAN, the best at each charge that the defect held. A relaxation stops, often at its first step in the second functional, once it is predicted to gain under 4 meV more in the first or 8 meV in the second, and that gain is counted. One that runs out of steps may have up to 50 meV left. The size correction (after Kumagai and Oba) uses a static permittivity of 10.3 to 10.9 by axis.", "Only the nearest neighbours are listed, so longer bonds may be left out.", "The remaining notes are on the crystal's structure and ground state.", "r²SCAN puts Cu's and Ag's filled d levels too high, so such a compound's gap is typically 0.6 to 1.1 eV too narrow, and can close."], "structure": {"cell": {"a": 5.416, "c": 10.839}, "sites": [["Cu", "2a", 0, 0, 0], ["Cu", "2c", 0, 0.5, 0.25], ["In", "2b", 0, 0, 0.5], ["Ga", "2d", 0, 0.5, 0.75], ["S", "8g", 0.2342, 0.2363, 0.8685]], "relaxed_in": "r²SCAN", "starting_structure": "a calculated one from the Open Quantum Materials Database"}, "values": {"host_band_gap_eV": 1.67, "stable_charges": [0, -1], "transition_levels": [{"charges": "0/-1", "above_valence_band_eV": 0.54, "below_conduction_band_eV": 1.13}]}, "ground_state": {"method": "r²SCAN", "program": "our DFT code", "energy_above_hull_meV_per_atom": 4, "magnetic_order": "none"}, "notes_on_the_results": {"notes": ["VASP then ran HSE06 on three of the defect's structures and on the perfect cell, with the atoms held. Those are the states that were stable in r²SCAN or might become so, and the hybrid hasn't tested any other charge. The valence-band top is the perfect cell's highest level, moved by r²SCAN's step from its k-point to the true top, and the gap of 1.7 eV is HSE06's by our DFT code.", "As the Fermi level rises through the gap, the defect's charge goes from 0 to −1. (0/−1) lies 0.54 eV above the valence-band top and 1.13 eV below the conduction-band bottom. No positive state was found to be stable in the gap.", "Counting from the valence-band top, the study from r²SCAN's energies, in the same gap, has (0/−1) at 0.78 eV.", "At a charge of −1, it has 1 Ga at 1.89 Å, 2 Cu at 1.99 Å and 1 In at 2.12 Å, where S had 2 Cu at 2.31 Å, 1 Ga at 2.30 Å and 1 In at 2.48 Å. At a charge of 0, with one unpaired electron and 81% of the atoms' spin on two Cu and one N, it has 1 Ga at 1.91 Å, 2 Cu at 1.96 Å and 1 In at 2.14 Å, where S had 2 Cu at 2.31 Å, 1 Ga at 2.30 Å and 1 In at 2.48 Å."]}, "run_times": {"this_property": ["Our DFT code, r²SCAN single point (8 atoms, 75 k-points): 11 s on 4 vCPUs (AMD EPYC).", "Our DFT code, HSE06 single point (8 atoms, 5×5×5 k-mesh): 37 s on 16 vCPUs (AMD EPYC).", "Our DFT code, r²SCAN single point with band energies (8 atoms, 128 k-points, bands at 4 k-points): 14 s on 4 vCPUs (AMD EPYC).", "Our DFT code, r²SCAN DFPT Γ-point phonons, permittivity and Born charges with their ground state (8 atoms, 245 k-points, further k-points of its own for the field's response): 67 s on 16 vCPUs (AMD EPYC).", "pydefect, finite-size charge corrections, 14 runs: 3 to 4 s each on 4 vCPUs (AMD EPYC), summing to 44 s.", "Its runs, timed or not, include those on the perfect crystal, and the semilocal search for the defect's structures."]}}